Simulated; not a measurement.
{"formula": "SrCa2CdBr8", "space_group": "P2/m", "property": "band gap", "method": {"name": "HSE06, without phonons or spin–orbit coupling, but for the values that name the coupling", "program": "dft"}, "notes": ["The change that spin–orbit coupling makes to the gap is from HSE06 made self-consistent with it."], "values": {"band_gap_eV": 4.45, "gap_type": "direct", "valence_top_at": "Γ", "conduction_bottom_at": "Γ", "least_direct_gap_eV": 4.45, "band_gap_with_spin_orbit_eV": 4.31, "least_direct_gap_with_spin_orbit_eV": 4.31}, "structure": {"cell": {"a": 6.523, "b": 8.634, "c": 6.89, "beta": 90.25}, "sites": [["Sr", "1a", 0, 0, 0], ["Ca", "2l", 0.5, 0.2584, 0.5], ["Cd", "1b", 0, 0.5, 0], ["Br", "2m", 0.2629, 0, 0.6424], ["Br", "2n", 0.2474, 0.5, 0.6618], ["Br", "4o", 0.2463, 0.27, 0.1542]], "relaxed_in": "r²SCAN+rVV10", "starting_structure": "a calculated one from the Alexandria database"}, "ground_state": {"method": "r²SCAN+rVV10", "program": "dft", "energy_above_hull_meV_per_atom": 38, "band_gap_eV": 3.78, "magnetic_order": "none"}, "notes_on_the_results": {"on_the_method": {"known_error": "In our tests on ten ionic halides to which it gave 4 to 6 eV, HSE06 was 1.1 to 2.6 eV narrower than the measured band gap."}}, "run_times": {"this_property": ["HSE06 single point with band energies, 2 runs (12 atoms): 22 s (16 k-points, bands at 6 k-points) and 22 s (12 k-points, bands at 8 k-points) on 16 vCPUs (Intel Xeon).", "r²SCAN+SOC single point with band energies (12 atoms, 16 k-points, with a search for the band edges over many further k-points): 15 s on 16 vCPUs (Intel Xeon).", "HSE06+SOC single point (12 atoms, 12 k-points): 70 s on 16 vCPUs (Intel Xeon).", "r²SCAN single point, 2 runs (12 atoms): 14 s (24 k-points) and 32 s (96 k-points) on 4 vCPUs (Intel Xeon).", "r²SCAN single point with band energies (12 atoms, 24 k-points, bands at 68 k-points): 7 s on 16 vCPUs (AMD EPYC).", "r²SCAN single point with band energies (12 atoms, 24 k-points, bands at 5 k-points): 11 s on 4 vCPUs (Intel Xeon).", "Together these used 40 vCPU-minutes."]}}